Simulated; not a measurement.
{"formula": "Ag2PdF4", "space_group": "I4/mmm", "property": "band gap under pressure", "method": {"name": "r²SCAN, from cells of slightly less and more volume with the shape and atoms relaxed, at 0 K", "program": "dft", "known_error": "In our tests of r²SCAN on nine mostly stiff crystals without moments, the gap's dE/d ln V was on average 1.0 eV from the measured one and its dE/dP 7 meV per GPa, though a soft crystal's error per GPa can be many times that."}, "notes": ["The remaining notes are on the crystal's structure and ground state.", "r²SCAN puts Cu's and Ag's filled d levels too high, so such a compound's gap is typically 1 to 2 eV too narrow, and can close."], "caution": "Some of these results are doubtful; see the notes after them.", "structure": {"cell": {"a": 5.867, "c": 6.097}, "sites": [["Ag", "4d", 0, 0.5, 0.25], ["Pd", "2a", 0, 0, 0], ["F", "8h", 0.2377, 0.2377, 0]], "relaxed_in": "r²SCAN", "starting_structure": "a calculated one, made by putting other elements into a structure from the Materials Project or the Crystallography Open Database and relaxing it with the learned potential PET-OMat"}, "values": {"gap_slope_with_pressure_meV_per_GPa": 2.4, "gap_slope_with_log_volume_eV": -0.12, "least_direct_gap_slope_with_log_volume_eV": 3.26, "hydrostatic_bulk_modulus_GPa": 48.5}, "ground_state": {"method": "r²SCAN", "program": "dft", "energy_above_hull_meV_per_atom": 39, "band_gap_eV": 1.94, "magnetic_order": "none"}, "notes_on_the_results": {"notes": ["With 2% less and more volume (steps of 0.02 in ln V), and the shape and atoms relaxed, the pressure changes by +1.03 and −0.92 GPa, which is a bulk modulus of 48.5 GPa. Each 1% of volume changes a by 0.32% and c by 0.36%.", "The r²SCAN gap changes by +1 meV when squeezed and by −4 meV when stretched, so dE/d ln V is −0.12 eV and dE/dP is 2.4 meV per GPa. The two sides differ, so that slope is rough.", "The least direct gap changes by −67 meV when squeezed and by +63 meV when stretched, so its dE/d ln V is 3.26 eV and its dE/dP is −67.2 meV per GPa.", "A slope of under 1 eV in the volume is within the method's error, so even its sign is unsure.", "The remaining notes are on the crystal's structure and ground state.", "The crystal's relaxation moved far from the starting structure.", "The crystal's relaxation began in space group Cmce with 14 atoms in the primitive cell, and ended within 0.03 Å of the higher symmetry of space group I4/mmm.", "The crystal lies 39 meV per atom above another structure of this formula, one built by analogy with a form of Ag₂NiF₄, in space group P2_1/c."]}, "run_times": {"this_property": ["r²SCAN relaxation in a fixed cell, 5 runs (7 atoms, 7×7×7 k-mesh): from 8 s (1 step) to 13 s (3 steps) on 4 vCPUs (AMD EPYC), summing to 51 s.", "r²SCAN single point with band energies, 3 runs (7 atoms, 5×5×5 k-mesh, bands at 38 k-points): 10 s each on 4 vCPUs (AMD EPYC), summing to 30 s.", "Together these used 5.4 vCPU-minutes."]}}